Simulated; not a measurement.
{"formula": "KNa2NpI6", "space_group": "R3", "property": "band gap", "method": {"name": "HSE06, without phonons or spin–orbit coupling", "program": "dft", "known_error": "We have no test on such magnets, and in our tests on four magnetic dioxides of actinides HSE06 missed the measured gap by 0.3 eV on average."}, "notes": ["The least direct gap is taken within one spin.", "Spin–orbit coupling, which is left out, splits a partly filled f shell, and may change this gap markedly.", "Coordinates of k are in the reciprocal axes of the conventional cell.", "The remaining notes are on the crystal's structure and ground state.", "A partly filled 5f shell has several states in r²SCAN, and a calculation can end in one that is up to 0.1 eV per atom above the lowest, with another gap and another ranking of the magnetic orders.", "The ground state's moments on neptunium are the spins alone, without the orbital moments that spin–orbit coupling brings. The real moments on neptunium, and their order, may be quite different, or they may vanish.", "r²SCAN puts the filled 5f levels of neptunium too high and the empty ones too low, so the real gap may be much wider than r²SCAN's, as it was by 1.5 to 2 eV in our tests of three dioxides.", "r²SCAN+rVV10 can choose the wrong magnetic order, or give one to a crystal that really has none."], "caution": "The crystal's structure or ground state is in some doubt; see the notes after the results.", "values": {"band_gap_eV": 3.6, "gap_type": "indirect, but nearly direct", "valence_top_at": "Γ", "conduction_bottom_at": "zone-boundary point k = (0.5, 0, 0.5)", "least_direct_gap_eV": 3.62, "least_direct_gap_at": "Γ", "band_gap_with_spin_orbit_eV": null}, "structure": {"cell": {"a": 8.016, "c": 22.304}, "sites": [["K", "3a", 0, 0, 0], ["Na", "3a", 0, 0, 0.1881], ["Na", "3a", 0, 0, 0.6994], ["Np", "3a", 0, 0, 0.5133], ["I", "9b", 0.0077, 0.3339, 0.1049], ["I", "9b", 0.0555, 0.7105, 0.2689]], "relaxed_in": "r²SCAN+rVV10", "starting_structure": "a calculated one from the Alexandria database"}, "ground_state": {"method": "r²SCAN+rVV10", "program": "dft", "energy_above_hull_meV_per_atom": 44, "band_gap_eV": 1.88, "band_gap_with_spin_orbit_eV": 1.83, "magnetic_order": "ferromagnetic", "kind_of_order_is_decided_in_this_method": false}, "notes_on_the_results": {"notes": ["Both edges belong to the majority spin.", "HSE06 with spin–orbit coupling isn't set up here for magnets. The change that the coupling makes in r²SCAN+rVV10 would leave a gap of 3.55 eV, but what it does to this partly filled shell there needn't hold in HSE06.", "The remaining notes are on the crystal's structure and ground state.", "The magnetic order is undecided, since the lowest states are too close to rank with confidence. The spins lie 8.0 Å or more apart and hardly couple, so they would be paramagnetic at all but the lowest temperatures.", "The gap depends on the order: in r²SCAN+rVV10 and on the same k-points, another state, with opposed spins and no net moment, has a gap that is 0.07 eV wider."]}, "run_times": {"this_property": ["HSE06 single point with band energies, 2 runs (10 atoms, 25 k-points, bands at 3 k-points, spin-polarised): 5.6 to 6.0 min each on 16 vCPUs (Intel Xeon).", "PBEsol+U single point, 2 runs (10 atoms, 2×2×2 k-mesh, spin-polarised): 17 s to 4.0 min each on 4 vCPUs (Intel Xeon).", "PBEsol+U search for the lowest filling of the orbitals (10 atoms, 2×2×2 k-mesh, spin-polarised, light settings): 4.6 min on 4 vCPUs (Intel Xeon).", "Together these used 3.7 vCPU-hours."]}}